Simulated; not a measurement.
{"formula": "RbAg2ZnF5", "space_group": "Immm", "property": "band gap", "method": {"name": "HSE06, without phonons or spin–orbit coupling, but for the values that name the coupling", "program": "dft", "known_error": "In our tests on 80 compounds of Cu or Ag, HSE06 missed the measured gap by 0.35 eV on average, and was usually too narrow."}, "notes": ["Coordinates of k are in the reciprocal axes of the conventional cell."], "structure": {"cell": {"a": 4.001, "b": 5.955, "c": 11.45}, "sites": [["Rb", "2a", 0, 0, 0], ["Ag", "4j", 0.5, 0, 0.2822], ["Zn", "2c", 0.5, 0.5, 0], ["F", "2d", 0.5, 0, 0.5], ["F", "8l", 0, 0.2348, 0.3719]], "relaxed_in": "r²SCAN", "starting_structure": "a calculated one from the Alexandria database"}, "values": {"band_gap_eV": 3.47, "gap_type": "indirect", "valence_top_at": "zone-boundary point k = (0.5, 0, 0.5)", "conduction_bottom_at": "Γ", "least_direct_gap_eV": 3.58, "least_direct_gap_at": "Γ", "band_gap_with_spin_orbit_eV": 3.4}, "ground_state": {"method": "r²SCAN", "program": "dft", "energy_above_hull_meV_per_atom": 39, "band_gap_eV": 1.97, "magnetic_order": "none"}, "notes_on_the_results": {"notes": ["The gap with spin–orbit coupling is HSE06's, less the 0.07 eV that the coupling takes from the gap in r²SCAN on this structure."]}, "run_times": {"this_property": ["HSE06 single point with band energies (9 atoms, 72 k-points, bands at 3 k-points): 7 s on 16 vCPUs (AMD EPYC).", "r²SCAN+SOC single point with band energies (9 atoms, 64 k-points, with a search for the band edges over many further k-points): 5 s on 16 vCPUs (AMD EPYC).", "Together these used 3.2 vCPU-minutes.", "Of these, the runs added for a study of the band edges with spin–orbit coupling (methods run: r²SCAN+SOC) used 80 vCPU-seconds.", "A calculation may also rest on runs that weren't added for it."]}}